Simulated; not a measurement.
{"formula": "CaCoF5", "space_group": "C2/c", "property": "relaxed structure and formation energy", "method": {"name": "r²SCAN+U (U = 2.3 eV on Co)", "program": "dft", "known_error": "On oxides and halides with a U in our tests, it missed measured formation enthalpies by 0.03 eV per atom and volumes by 1% on average. Its competing phases and elements may have used any of our builds. Put on one zero, their energies agreed within 0.13 meV per atom in nine of ten, but about one magnetic run in fifty ended in another state."}, "notes": ["A learned potential took the relaxation's first steps, and DFT finished it. No distortion of lower symmetry was looked for, except any that an order of spins or orbitals brings, so the crystal may be unstable against one.", "The hull is built from a list of measured and predicted phases of these elements, in the same method. Most of those were relaxed by a learned potential and then loosely by DFT, which in a few left the potential's cell as it was.", "The energies of the metals with a U, and of O₂, F₂ and Cl₂, each have a shift that is fitted to measured formation enthalpies.", "In our tests on fluorides of Cr and Co, the method favoured the metal's higher valence by about 0.2 eV per metal atom, which bears on the energy above the hull.", "A label such as F1 counts that element's sites, in the structure's order.", "The formation energy is relative to fcc Ca, Co's fitted energy and F₂'s fitted energy.", "The relaxed crystal is itself among the listed phases, one from the Materials Project.", "Its gap is called direct or indirect in the zone of the magnetic cell, which is twice as large as the crystal's primitive cell and folds its bands.", "In our tests on five chlorides and bromides, the gap in r²SCAN with a U was up to 1.5 eV too narrow. We have tested no fluoride, whose gap may be several eV too narrow.", "r²SCAN+U can choose the wrong magnetic order, or give one to a crystal that really has none."], "caution": "Some of these results are doubtful; see the notes after them.", "values": {"formation_energy_eV_per_atom": -3.055, "energy_above_hull_meV_per_atom": 0, "band_gap_eV": 2.68, "gap_is_direct": true, "least_direct_gap_eV": 2.68, "density_g_per_cm3": 3.24, "volume_Å3_per_atom": 14.22, "magnetic_order": "antiferromagnetic", "kind_of_order_is_decided_in_this_method": true, "net_moment_μB_per_formula_unit": 0.0, "dimensions_of_bonding": 3, "is_polar": false, "nearest_neighbours_Å": {"Co–F": 1.83, "Ca–F": 2.24}, "neighbours": {"Ca": "7 F at 2.24 to 2.40 Å [distorted CaF₇ pentagonal bipyramid]", "Co": "6 F (2 at 1.83, 2 at 1.95 and 2 at 1.97 Å) [CoF₆ octahedron, angles 82 to 98°]", "F1": "2 Co at 1.97 Å (149° apart) and 1 Ca at 2.40 Å", "F2": "1 Co at 1.95 Å and 2 Ca at 2.28 and 2.39 Å", "F3": "1 Co at 1.83 Å and 1 Ca at 2.24 Å"}, "shortest_distances_of_other_pairs_Å": {"Ca–Co": 3.49, "Co–Co": 3.79, "Ca–Ca": 3.84}, "lowest_mixture_of_other_formulas": [{"formula": "CoF3", "space_group": "C2/c", "share_of_atoms": 0.571, "formation_energy_eV_per_atom": -2.131}, {"formula": "CaF2", "space_group": "Fm-3m", "share_of_atoms": 0.429, "formation_energy_eV_per_atom": -4.259, "structure_is_from": "the Materials Project"}], "energy_above_that_mixture_meV_per_atom": -12}, "structure": {"cell": {"a": 8.965, "b": 6.466, "c": 7.583, "beta": 115.08}, "sites": [["Ca", "4e", 0, 0.4538, 0.25], ["Co", "4a", 0, 0, 0], ["F", "4e", 0, 0.0823, 0.25], ["F", "8f", 0.0125, 0.2984, 0.9704], ["F", "8f", 0.2244, 0.0206, 0.6161]], "relaxed_in": "r²SCAN+U (U = 2.3 eV on Co)", "before_relaxation": {"source": "a calculated one from the Materials Project", "space_group": "C2/c", "cell": {"a": 9.069, "b": 6.549, "c": 7.661, "beta": 115.32}, "sites": [["Ca", "4e", 0, 0.4536, 0.25], ["Co", "4a", 0, 0, 0], ["F", "4e", 0, 0.0922, 0.25], ["F", "8f", 0.0068, 0.2942, 0.9659], ["F", "8f", 0.2237, 0.0184, 0.6165]]}}, "notes_on_the_results": {"notes": ["Through its 7 F, Ca shares edges with 2 Ca and 2 Co, and corners with 4 Co. Through its 6 F, Co shares edges with 2 Ca, and corners with 4 Ca and 2 Co (Co–F–Co 149°).", "Another structure of this formula, one from the Materials Project in space group P2_1/c, lies 14 meV per atom above the crystal.", "Occupations of the d shells' natural orbitals, out of 1 for each spin, with U = 2.3 eV on Co: Co, majority 1.00, 0.99 × 4 and minority 1.00, 0.30, 0.17, 0.13, 0.12.", "The electrons with a U may settle in several states, and this is the lowest that a search found in this cell."]}, "run_times": {"relaxation_and_ground_state": ["The learned potential PET-OMat, first guess at the structure, which DFT may not use (14 atoms): 8 s on 4 vCPUs (Intel Xeon).", "r²SCAN+U single point, 13 runs: from 7 s (14 atoms, 32 k-points, light settings) to 27 s (28 atoms, 18 k-points, spin-polarised, light settings) on 4 vCPUs (AMD EPYC), summing to 3.8 min.", "r²SCAN+U single point, 7 runs (spin-polarised): from 9 s (28 atoms, 18 k-points, light settings) to 38 s (28 atoms, 120 k-points) on 16 vCPUs (AMD EPYC), summing to 2.1 min.", "r²SCAN+U search for the lowest filling of the orbitals, 3 runs (spin-polarised, light settings): from 19 s (28 atoms, 8 k-points) to 3.5 min (14 atoms, 16 k-points) on 4 vCPUs (AMD EPYC), summing to 4.3 min.", "r²SCAN+U relaxation, 4 runs: from 9 s (14 atoms, 48 k-points, spin-polarised, 5 steps) to 34 s (14 atoms, 100 k-points, spin-polarised, 7 steps) on 16 vCPUs (AMD EPYC), summing to 72 s.", "r²SCAN+U single point with band energies, 2 runs (28 atoms, 120 k-points, spin-polarised): 49 s (bands at 53 k-points) and 76 s (bands at 108 k-points) on 16 vCPUs (AMD EPYC).", "Together these used 2.0 vCPU-hours."]}}